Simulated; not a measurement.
{"material": "amorphous La₀.₇Al₀.₃O₁.₅ on SiGe", "family": "amorphous insulators on silicon, germanium and other cubic channels", "design": {"channel": "SiGe", "host": "La", "guest": "Al", "share": 0.3, "nitrogen": 0}, "what": "one periodic stack of amorphous La₀.₇Al₀.₃O₁.₅ and SiGe(001), with two interfaces", "formula": "Al14La32Ge44O85Si44", "method": "A stack is periodic, with two abrupt interfaces on SiGe(001), and has no native oxide, interlayer, hydrogen or fixed charge. The insulator has just enough extra anions to take the electrons of the faces' cut bonds. The channel is an unstrained, ordered cell of eight atoms, and not a random alloy. The insulator was melted and quenched between the faces by the learned potential PET-MAD, with every mass set to 25 u, under restraints that keep the channel whole, its back bonds free of anions, the anions apart and the film unpolarised. Then r²SCAN relaxed it for up to about eight steps at one k-point, with the channel's inner planes held, and lined up the two sides by the potentials at their atoms. The insulator's edges are medians over 6 cells of the glass alone, which PET-MAD quenched and r²SCAN relaxed. They are from PBE0 with 1/ε∞ of exact exchange, in one snapshot of PET-MAD's zero-point and 300 K vibrations. The channel's edges are HSE06's at r²SCAN's lattice, with the valence edge raised as spin–orbit coupling raises r²SCAN's. The code is our DFT code, but for the channel's lattice and spin–orbit shift and the glass's ε∞, which are VASP's.", "check_against_measurements": {"summary": "This method failed its check, against internal photoemission from one group on 12 channels and photoemission from seven groups on silicon. Between channels, a change in the insulator's conduction edge over the channel's valence edge was 0.68 eV off (root mean square), where 0.5 was allowed and predicting no change gives 0.70. A change of insulator was 0.69 eV off for electrons, against 0.64, and 0.87 for holes, against 0.92. Without silica, both were about twice as far off as predicting no change. Against internal photoemission, the conduction edges of insulators other than silica lay 0.5 eV too low on silicon, on average, and 0.5 eV too high on germanium. Barriers for holes were 0.7 eV too high on average, and Al₂O₃'s and HfO₂'s on silicon 0.9 to 2.3 eV too high. Nine of the alloy channels weren't compared, SiGe among them. The channel's gap, which the barrier for electrons subtracts, is unchecked, as are the density, the permittivity and the bonds.", "properties": {}}, "caveats": ["The potential feels no long-range field, and it sets where the ions near the interface end up, and so the interface's dipole. Melting eight pairs again in r²SCAN moved their mean barriers by up to 0.7 eV, and the standard errors leave that out.", "A stack has a gap if r²SCAN gives it over 0.3 eV at its one k-point. The others are averaged in, and the mean is unsound if they are the majority.", "By our own rule, a cell is partly crystallised if its cations' strongest Bragg peak is over half a perfect crystal's. Glassy ones have 0.15 to 0.4 of it, and some lie between.", "The hybrid's gaps of these glasses can miss those of real films by about 2 eV either way. Silica's is 9.9 eV against a measured 8.9 (Afanas'ev and Stesmans, 2000)."], "this_stack": {"electron_barrier_ev": 2.342, "hole_barrier_ev": 2.285, "r2scan_gap_at_one_k_point_ev": 1.064}, "mean_of_all_stacks": {"electron_barrier_ev": 2.36, "hole_barrier_ev": 2.265, "percent_with_a_gap": 100.0}, "partly_crystallised": false, "strongest_bragg_peak_of_the_cations": 0.216, "mean_atom_of_the_channel_faces": {"bonds_to_insulator_anions": 2.0, "bonds_to_insulator_cations": 0.0, "bonds_along_the_face": 0.0, "share_with_under_four_bonds": 0.0}, "largest_force_left_ev_angstrom": 0.113, "quench_ps": 14.4, "structure_from_learned_potential": {"lattice_angstrom": [[11.106, 0.0, 0.0], [0.0, 11.106, 0.0], [0.0, 0.0, 31.627]], "sites_fractional": [["Si", 0.9765, 0.9712, 0.4354], ["Ge", 0.2702, 0.2778, 0.4413], ["Si", 0.9748, 0.4824, 0.4444], ["Ge", 0.2737, 0.7635, 0.443], ["Si", 0.4687, 0.9909, 0.4382], ["Ge", 0.7834, 0.2588, 0.4394], ["Si", 0.4941, 0.4733, 0.4401], ["Ge", 0.7524, 0.7664, 0.4331], ["Si", 0.1181, 0.3838, 0.3992], ["Ge", 0.3683, 0.1288, 0.3944], ["Si", 0.1233, 0.8655, 0.3969], ["Ge", 0.3866, 0.6199, 0.3982], ["Si", 0.6264, 0.3643, 0.3969], ["Ge", 0.8896, 0.1234, 0.3926], ["Si", 0.6101, 0.8847, 0.3941], ["Ge", 0.8758, 0.6163, 0.3961], ["Si", 0.0103, 0.2534, 0.3515], ["Ge", 0.2412, 0.9981, 0.3519], ["Si", 0.0017, 0.744, 0.3522], ["Ge", 0.2466, 0.504, 0.3536], ["Si", 0.503, 0.2462, 0.3517], ["Ge", 0.7461, 0.0043, 0.3514], ["Si", 0.5017, 0.7481, 0.3516], ["Ge", 0.743, 0.4968, 0.352], ["Si", 0.1223, 0.125, 0.3073], ["Ge", 0.3778, 0.375, 0.3073], ["Si", 0.1223, 0.625, 0.3073], ["Ge", 0.3778, 0.875, 0.3073], ["Si", 0.6223, 0.125, 0.3073], ["Ge", 0.8778, 0.375, 0.3073], ["Si", 0.6223, 0.625, 0.3073], ["Ge", 0.8778, 0.875, 0.3073], ["Si", 0.0027, 0.0, 0.2634], ["Ge", 0.2472, 0.25, 0.2634], ["Si", 0.0027, 0.5, 0.2634], ["Ge", 0.2472, 0.75, 0.2634], ["Si", 0.5027, 0.0, 0.2634], ["Ge", 0.7472, 0.25, 0.2634], ["Si", 0.5027, 0.5, 0.2634], ["Ge", 0.7472, 0.75, 0.2634], ["Si", 0.1223, 0.375, 0.2195], ["Ge", 0.3778, 0.125, 0.2195], ["Si", 0.1223, 0.875, 0.2195], ["Ge", 0.3778, 0.625, 0.2195], ["Si", 0.6223, 0.375, 0.2195], ["Ge", 0.8778, 0.125, 0.2195], ["Si", 0.6223, 0.875, 0.2195], ["Ge", 0.8778, 0.625, 0.2195], ["Si", 0.0027, 0.25, 0.1756], ["Ge", 0.2472, 0.0, 0.1756], ["Si", 0.0027, 0.75, 0.1756], ["Ge", 0.2472, 0.5, 0.1756], ["Si", 0.5027, 0.25, 0.1756], ["Ge", 0.7472, 0.0, 0.1756], ["Si", 0.5027, 0.75, 0.1756], ["Ge", 0.7472, 0.5, 0.1756], ["Si", 0.1223, 0.125, 0.1317], ["Ge", 0.3778, 0.375, 0.1317], ["Si", 0.1223, 0.625, 0.1317], ["Ge", 0.3778, 0.875, 0.1317], ["Si", 0.6223, 0.125, 0.1317], ["Ge", 0.8778, 0.375, 0.1317], ["Si", 0.6223, 0.625, 0.1317], ["Ge", 0.8778, 0.875, 0.1317], ["Si", 0.0031, 0.0021, 0.088], ["Ge", 0.2491, 0.2507, 0.0889], ["Si", 0.0068, 0.4989, 0.087], ["Ge", 0.254, 0.7445, 0.0858], ["Si", 0.5075, 0.9981, 0.0876], ["Ge", 0.7485, 0.2499, 0.0852], ["Si", 0.5066, 0.4979, 0.089], ["Ge", 0.7527, 0.7438, 0.0887], ["Si", 0.1331, 0.3795, 0.0434], ["Ge", 0.3902, 0.1356, 0.0467], ["Si", 0.1212, 0.8729, 0.0457], ["Ge", 0.4003, 0.6237, 0.0422], ["Si", 0.6218, 0.3812, 0.0424], ["Ge", 0.8888, 0.1315, 0.0413], ["Si", 0.6326, 0.8706, 0.0455], ["Ge", 0.8864, 0.6252, 0.0432], ["Si", 0.0355, 0.2419, 0.9987], ["Ge", 0.2417, 0.0202, 0.0094], ["Si", 0.987, 0.7697, 0.0001], ["Ge", 0.2837, 0.4835, 0.9989], ["Si", 0.4887, 0.2717, 0.9986], ["Ge", 0.7779, 0.9742, 0.0027], ["Si", 0.5446, 0.7323, 0.9982], ["Ge", 0.7447, 0.5147, 0.9979], ["O", 0.8642, 0.9002, 0.7497], ["O", 0.5537, 0.2002, 0.9615], ["Al", 0.7102, 0.6847, 0.9141], ["O", 0.6063, 0.6006, 0.8845], ["Al", 0.8132, 0.3574, 0.6489], ["Al", 0.1513, 0.3323, 0.8363], ["O", 0.4612, 0.7942, 0.9639], ["O", 0.8957, 0.0635, 0.8984], ["O", 0.1351, 0.2128, 0.5979], ["O", 0.236, 0.7126, 0.4951], ["La", 0.4753, 0.9213, 0.5359], ["La", 0.52, 0.7502, 0.8361], ["O", 0.886, 0.1039, 0.5593], ["La", 0.4241, 0.4557, 0.892], ["La", 0.5426, 0.1751, 0.8259], ["O", 0.8071, 0.7289, 0.6865], ["La", 0.4362, 0.583, 0.7473], ["La", 0.9902, 0.8063, 0.8628], ["O", 0.2172, 0.5903, 0.7263], ["La", 0.2906, 0.072, 0.6346], ["O", 0.2979, 0.2327, 0.6885], ["La", 0.6902, 0.6725, 0.6251], ["La", 0.6149, 0.0671, 0.6292], ["O", 0.9617, 0.2137, 0.7524], ["La", 0.1534, 0.8291, 0.735], ["La", 0.4459, 0.2409, 0.5328], ["O", 0.1353, 0.601, 0.5657], ["O", 0.7547, 0.1687, 0.4833], ["O", 0.7066, 0.5654, 0.5545], ["La", 0.8424, 0.8984, 0.5282], ["Al", 0.7197, 0.4296, 0.7527], ["O", 0.2477, 0.5422, 0.9487], ["O", 0.0101, 0.7877, 0.5346], ["O", 0.4633, 0.76, 0.7053], ["O", 0.1459, 0.9272, 0.8885], ["O", 0.8801, 0.3793, 0.4602], ["O", 0.6737, 0.4448, 0.6291], ["La", 0.0124, 0.4113, 0.7288], ["Al", 0.8387, 0.8846, 0.6941], ["O", 0.2937, 0.9855, 0.9582], ["O", 0.0312, 0.5573, 0.4829], ["O", 0.6528, 0.0832, 0.8802], ["Al", 0.2026, 0.5967, 0.6709], ["O", 0.6512, 0.0369, 0.554], ["La", 0.7592, 0.1689, 0.7241], ["O", 0.1139, 0.9679, 0.5995], ["O", 0.1702, 0.3709, 0.7824], ["O", 0.6599, 0.8029, 0.7818], ["O", 0.1344, 0.1341, 0.9893], ["O", 0.8415, 0.2986, 0.8685], ["O", 0.0201, 0.7165, 0.7946], ["O", 0.823, 0.9252, 0.8389], ["O", 0.0514, 0.4471, 0.8528], ["O", 0.7118, 0.7472, 0.4881], ["O", 0.396, 0.3765, 0.4597], ["La", 0.0818, 0.4182, 0.6056], ["La", 0.1776, 0.1539, 0.7499], ["Al", 0.6257, 0.6358, 0.5143], ["O", 0.4179, 0.4182, 0.5662], ["La", 0.7426, 0.4604, 0.8471], ["O", 0.3343, 0.0567, 0.5541], ["La", 0.3505, 0.6034, 0.5673], ["O", 0.2804, 0.9808, 0.7093], ["Al", 0.4078, 0.7718, 0.6533], ["O", 0.4827, 0.9582, 0.8083], ["O", 0.303, 0.7757, 0.7859], ["O", 0.5843, 0.3446, 0.8724], ["O", 0.0019, 0.2944, 0.9529], ["O", 0.8632, 0.4803, 0.7754], ["O", 0.3898, 0.3675, 0.9786], ["Al", 0.7535, 0.926, 0.7893], ["O", 0.9751, 0.9273, 0.6707], ["O", 0.248, 0.743, 0.6526], ["La", 0.134, 0.0875, 0.5351], ["O", 0.2439, 0.2273, 0.4933], ["O", 0.1237, 0.9785, 0.7821], ["O", 0.4003, 0.5643, 0.8261], ["O", 0.5414, 0.1482, 0.7012], ["Al", 0.4271, 0.2431, 0.7222], ["O", 0.8838, 0.8628, 0.984], ["La", 0.4997, 0.9926, 0.9262], ["O", 0.8655, 0.8783, 0.4477], ["La", 0.2849, 0.9565, 0.8307], ["O", 0.6574, 0.653, 0.9729], ["O", 0.5108, 0.0619, 0.4799], ["O", 0.3915, 0.8334, 0.8824], ["La", 0.4565, 0.3865, 0.6407], ["O", 0.3733, 0.0986, 0.8805], ["O", 0.7108, 0.9726, 0.6861], ["Al", 0.7482, 0.1614, 0.538], ["O", 0.6998, 0.0698, 0.7837], ["O", 0.1418, 0.6676, 0.8788], ["O", 0.4793, 0.648, 0.6275], ["O", 0.0487, 0.5796, 0.6593], ["O", 0.6798, 0.8353, 0.9012], ["O", 0.3858, 0.174, 0.7706], ["La", 0.8238, 0.6827, 0.7579], ["O", 0.563, 0.5337, 0.4792], ["La", 0.9075, 0.1455, 0.8274], ["La", 0.4887, 0.9513, 0.7363], ["La", 0.1852, 0.5923, 0.8113], ["O", 0.5133, 0.7179, 0.5403], ["O", 0.8543, 0.6441, 0.8936], ["O", 0.4731, 0.3956, 0.7179], ["La", 0.7655, 0.2272, 0.9295], ["O", 0.0511, 0.7088, 0.9604], ["O", 0.9761, 0.3172, 0.6637], ["O", 0.1116, 0.1785, 0.839], ["O", 0.273, 0.4917, 0.6374], ["La", 0.0316, 0.7785, 0.613], ["O", 0.016, 0.0177, 0.4811], ["O", 0.8722, 0.4005, 0.596], ["O", 0.2629, 0.3398, 0.8759], ["O", 0.6835, 0.3065, 0.7835], ["O", 0.7796, 0.391, 0.7036], ["O", 0.8186, 0.8136, 0.5955], ["La", 0.9671, 0.1132, 0.6282], ["O", 0.792, 0.4493, 0.9507], ["O", 0.7185, 0.0171, 0.9538], ["O", 0.3809, 0.8826, 0.4593], ["O", 0.6411, 0.5589, 0.7676], ["O", 0.4499, 0.9085, 0.6269], ["O", 0.4566, 0.1955, 0.6106], ["Al", 0.0939, 0.6656, 0.5166], ["La", 0.183, 0.1346, 0.9094], ["La", 0.0253, 0.511, 0.9188], ["O", 0.77, 0.2016, 0.6461], ["Al", 0.763, 0.9725, 0.8924], ["O", 0.6688, 0.2907, 0.5537], ["La", 0.2521, 0.7735, 0.9319], ["Al", 0.7266, 0.4223, 0.5753]]}, "structure_after_r2scan": {"lattice_angstrom": [[11.106, 0.0, 0.0], [0.0, 11.106, 0.0], [0.0, 0.0, 31.627]], "sites_fractional": [["Si", 0.974, 0.9705, 0.434], ["Ge", 0.2673, 0.276, 0.4397], ["Si", 0.9728, 0.484, 0.4416], ["Ge", 0.2708, 0.7635, 0.4405], ["Si", 0.467, 0.9923, 0.4351], ["Ge", 0.7822, 0.2593, 0.4378], ["Si", 0.4905, 0.4733, 0.4383], ["Ge", 0.749, 0.7665, 0.4317], ["Si", 0.1179, 0.3829, 0.3983], ["Ge", 0.3658, 0.1305, 0.3925], ["Si", 0.1211, 0.8654, 0.3958], ["Ge", 0.3842, 0.6205, 0.3968], ["Si", 0.6252, 0.364, 0.3964], ["Ge", 0.8885, 0.1244, 0.3915], ["Si", 0.6097, 0.8843, 0.3929], ["Ge", 0.8713, 0.618, 0.3948], ["Si", 0.0098, 0.2535, 0.3506], ["Ge", 0.2403, 0.9967, 0.3509], ["Si", 0.0, 0.7438, 0.3513], ["Ge", 0.2461, 0.5025, 0.3525], ["Si", 0.5026, 0.2468, 0.3508], ["Ge", 0.7464, 0.0034, 0.3506], ["Si", 0.5008, 0.7483, 0.3507], ["Ge", 0.7417, 0.4951, 0.351], ["Si", 0.1223, 0.125, 0.3073], ["Ge", 0.3778, 0.375, 0.3073], ["Si", 0.1223, 0.625, 0.3073], ["Ge", 0.3778, 0.875, 0.3073], ["Si", 0.6223, 0.125, 0.3073], ["Ge", 0.8778, 0.375, 0.3073], ["Si", 0.6223, 0.625, 0.3073], ["Ge", 0.8778, 0.875, 0.3073], ["Si", 0.0027, 0.0, 0.2634], ["Ge", 0.2472, 0.25, 0.2634], ["Si", 0.0027, 0.5, 0.2634], ["Ge", 0.2472, 0.75, 0.2634], ["Si", 0.5027, 0.0, 0.2634], ["Ge", 0.7472, 0.25, 0.2634], ["Si", 0.5027, 0.5, 0.2634], ["Ge", 0.7472, 0.75, 0.2634], ["Si", 0.1223, 0.375, 0.2195], ["Ge", 0.3778, 0.125, 0.2195], ["Si", 0.1223, 0.875, 0.2195], ["Ge", 0.3778, 0.625, 0.2195], ["Si", 0.6223, 0.375, 0.2195], ["Ge", 0.8778, 0.125, 0.2195], ["Si", 0.6223, 0.875, 0.2195], ["Ge", 0.8778, 0.625, 0.2195], ["Si", 0.0027, 0.25, 0.1756], ["Ge", 0.2472, 0.0, 0.1756], ["Si", 0.0027, 0.75, 0.1756], ["Ge", 0.2472, 0.5, 0.1756], ["Si", 0.5027, 0.25, 0.1756], ["Ge", 0.7472, 0.0, 0.1756], ["Si", 0.5027, 0.75, 0.1756], ["Ge", 0.7472, 0.5, 0.1756], ["Si", 0.1223, 0.125, 0.1317], ["Ge", 0.3778, 0.375, 0.1317], ["Si", 0.1223, 0.625, 0.1317], ["Ge", 0.3778, 0.875, 0.1317], ["Si", 0.6223, 0.125, 0.1317], ["Ge", 0.8778, 0.375, 0.1317], ["Si", 0.6223, 0.625, 0.1317], ["Ge", 0.8778, 0.875, 0.1317], ["Si", 0.0002, 0.0033, 0.0878], ["Ge", 0.247, 0.2515, 0.0889], ["Si", 0.0031, 0.5014, 0.0875], ["Ge", 0.2517, 0.7466, 0.0861], ["Si", 0.5044, 0.9997, 0.0877], ["Ge", 0.746, 0.2516, 0.086], ["Si", 0.5014, 0.5008, 0.0892], ["Ge", 0.7485, 0.7479, 0.0896], ["Si", 0.1267, 0.3797, 0.044], ["Ge", 0.384, 0.1324, 0.0459], ["Si", 0.1166, 0.871, 0.0452], ["Ge", 0.3931, 0.6253, 0.0416], ["Si", 0.6139, 0.3793, 0.0437], ["Ge", 0.8812, 0.132, 0.0412], ["Si", 0.6267, 0.8709, 0.0455], ["Ge", 0.8795, 0.6288, 0.0449], ["Si", 0.0292, 0.2411, 0.9999], ["Ge", 0.234, 0.018, 0.0085], ["Si", 0.9769, 0.7695, 0.0001], ["Ge", 0.2739, 0.4841, 0.9994], ["Si", 0.4788, 0.2723, 0.9989], ["Ge", 0.7692, 0.9762, 0.0024], ["Si", 0.5363, 0.7352, 0.9976], ["Ge", 0.7359, 0.5174, 0.0019], ["O", 0.837, 0.8954, 0.7479], ["O", 0.5388, 0.2032, 0.9602], ["Al", 0.6995, 0.6813, 0.9143], ["O", 0.5829, 0.6087, 0.8867], ["Al", 0.802, 0.3486, 0.6481], ["Al", 0.1445, 0.3195, 0.8347], ["O", 0.4554, 0.799, 0.963], ["O", 0.8868, 0.0892, 0.9031], ["O", 0.126, 0.2132, 0.5939], ["O", 0.2338, 0.7162, 0.4927], ["La", 0.4728, 0.9144, 0.5311], ["La", 0.4911, 0.7391, 0.8327], ["O", 0.8769, 0.097, 0.5577], ["La", 0.3988, 0.4488, 0.8925], ["La", 0.5205, 0.1644, 0.8257], ["O", 0.7888, 0.7241, 0.6837], ["La", 0.408, 0.5634, 0.7481], ["La", 0.9523, 0.7916, 0.8644], ["O", 0.1893, 0.5809, 0.7236], ["La", 0.2839, 0.0637, 0.6338], ["O", 0.2821, 0.2261, 0.6861], ["La", 0.6793, 0.6672, 0.6219], ["La", 0.6051, 0.0605, 0.6265], ["O", 0.9437, 0.2082, 0.7517], ["La", 0.1478, 0.8198, 0.7317], ["La", 0.4392, 0.2382, 0.5325], ["O", 0.1331, 0.5938, 0.5617], ["O", 0.7576, 0.1658, 0.481], ["O", 0.7089, 0.5558, 0.5513], ["La", 0.8386, 0.8948, 0.5269], ["Al", 0.7022, 0.4191, 0.7517], ["O", 0.2352, 0.5393, 0.9491], ["O", 0.0092, 0.787, 0.5336], ["O", 0.4386, 0.7518, 0.7102], ["O", 0.1165, 0.9168, 0.8887], ["O", 0.8787, 0.3807, 0.4577], ["O", 0.6673, 0.4374, 0.6265], ["La", 0.9951, 0.4041, 0.7291], ["Al", 0.8185, 0.8789, 0.6923], ["O", 0.2752, 0.9819, 0.9562], ["O", 0.0286, 0.5624, 0.4792], ["O", 0.64, 0.079, 0.8794], ["Al", 0.1856, 0.5915, 0.6681], ["O", 0.6439, 0.0307, 0.55], ["La", 0.744, 0.1553, 0.7235], ["O", 0.1077, 0.9673, 0.5997], ["O", 0.1616, 0.3581, 0.7806], ["O", 0.684, 0.7811, 0.8026], ["O", 0.1286, 0.1347, 0.9903], ["O", 0.8215, 0.3218, 0.8729], ["O", 0.9884, 0.7096, 0.7964], ["O", 0.8298, 0.961, 0.839], ["O", 0.0409, 0.4302, 0.8505], ["O", 0.7052, 0.7457, 0.4861], ["O", 0.3918, 0.3761, 0.4567], ["La", 0.0708, 0.4159, 0.6025], ["La", 0.1601, 0.1469, 0.7473], ["Al", 0.6242, 0.6313, 0.5136], ["O", 0.4113, 0.4193, 0.5648], ["La", 0.7082, 0.4671, 0.8451], ["O", 0.332, 0.0443, 0.5517], ["La", 0.3441, 0.6038, 0.5692], ["O", 0.2676, 0.9732, 0.7042], ["Al", 0.3981, 0.7648, 0.6565], ["O", 0.4585, 0.9371, 0.8051], ["O", 0.2742, 0.7595, 0.7874], ["O", 0.5577, 0.343, 0.8697], ["O", 0.9961, 0.2901, 0.9535], ["O", 0.8441, 0.4721, 0.7744], ["O", 0.3805, 0.3693, 0.9801], ["Al", 0.7472, 0.923, 0.7936], ["O", 0.9529, 0.9269, 0.6685], ["O", 0.2388, 0.7363, 0.6511], ["La", 0.131, 0.0827, 0.5346], ["O", 0.2401, 0.224, 0.4912], ["O", 0.1168, 0.9705, 0.7765], ["O", 0.3765, 0.5482, 0.8249], ["O", 0.525, 0.145, 0.6962], ["Al", 0.4109, 0.2345, 0.7194], ["O", 0.8804, 0.8698, 0.9846], ["La", 0.4809, 0.9956, 0.9248], ["O", 0.8621, 0.8782, 0.4452], ["La", 0.26, 0.9455, 0.8305], ["O", 0.649, 0.653, 0.9737], ["O", 0.5087, 0.0623, 0.4769], ["O", 0.3741, 0.8251, 0.8824], ["La", 0.4473, 0.3816, 0.6396], ["O", 0.3562, 0.0874, 0.8774], ["O", 0.6883, 0.9637, 0.6842], ["Al", 0.7411, 0.1558, 0.5354], ["O", 0.6623, 0.0481, 0.7795], ["O", 0.1161, 0.6596, 0.8784], ["O", 0.4698, 0.6403, 0.6312], ["O", 0.0343, 0.5859, 0.6523], ["O", 0.7216, 0.8323, 0.9023], ["O", 0.3741, 0.16, 0.767], ["La", 0.8043, 0.6756, 0.7569], ["O", 0.5576, 0.5358, 0.4771], ["La", 0.8857, 0.1712, 0.8282], ["La", 0.4761, 0.9539, 0.7335], ["La", 0.1548, 0.5858, 0.8115], ["O", 0.5175, 0.7126, 0.543], ["O", 0.8326, 0.6157, 0.8927], ["O", 0.4578, 0.3856, 0.7165], ["La", 0.7515, 0.2371, 0.9326], ["O", 0.0309, 0.7018, 0.9599], ["O", 0.9652, 0.3174, 0.6632], ["O", 0.0944, 0.1683, 0.8363], ["O", 0.2598, 0.485, 0.6366], ["La", 0.0205, 0.7782, 0.6123], ["O", 0.0141, 0.0157, 0.4795], ["O", 0.8633, 0.3783, 0.5936], ["O", 0.2467, 0.3234, 0.8768], ["O", 0.6728, 0.293, 0.783], ["O", 0.7627, 0.3799, 0.7026], ["O", 0.8083, 0.8088, 0.5923], ["La", 0.9582, 0.1132, 0.6265], ["O", 0.7914, 0.4449, 0.9577], ["O", 0.7067, 0.0203, 0.954], ["O", 0.3795, 0.8825, 0.455], ["O", 0.6187, 0.5473, 0.7664], ["O", 0.4447, 0.9011, 0.631], ["O", 0.4484, 0.1934, 0.6072], ["Al", 0.0925, 0.6659, 0.5145], ["La", 0.1445, 0.1207, 0.909], ["La", 0.0021, 0.4954, 0.9168], ["O", 0.7608, 0.192, 0.6458], ["Al", 0.7629, 0.9859, 0.8952], ["O", 0.6591, 0.2842, 0.55], ["La", 0.2302, 0.7677, 0.9304], ["Al", 0.7207, 0.4128, 0.573]]}, "definitions": "The barrier for holes is the channel's valence edge less the insulator's, and that for electrons is the insulator's conduction edge less the channel's. By our own rule, the glass's valence edge passes over one filled level for every 20 anions, which in oxides usually puts it 0.2 to 0.7 eV under the highest, and with nitrogen can put it further. Its conduction edge passes over up to as many empty levels that are spread over fewer than ten atoms.", "run_times": ["r²SCAN and HSE06 on the channel's crystal in our DFT code (8 atoms): 40 s on 16 vCPUs (AMD EPYC).", "melt, quench and vibrations of the glass with PET-MAD, 6 runs (100 atoms): 1,392 to 1,941 s each on 4 vCPUs (AMD EPYC).", "r²SCAN relaxation of the glass in our DFT code, 6 runs (100 atoms): 110 to 1,092 s each on 16 vCPUs (AMD EPYC, Intel Xeon).", "levels of the glass in our DFT code, once with HSE06 and twice with dielectric-dependent PBE0, 6 runs (100 atoms): 223 to 820 s each on 16 vCPUs (AMD EPYC, Intel Xeon).", "melt and quench of the insulator on the channel with PET-MAD, 10 runs (219 atoms): 545 to 1,950 s each on 16 vCPUs (AMD EPYC, Intel Xeon).", "r²SCAN relaxation of the stack in our DFT code, 10 runs (219 atoms): 144 to 429 s each on 16 vCPUs (AMD EPYC, Intel Xeon)."]}